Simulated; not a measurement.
{"formula": "Y2S3", "space_group": "Pnma", "property": "electronic permittivity and Born charges", "method": {"name": "HSE06 perturbation theory, with the ions held, on the structure from r²SCAN", "program": "dft", "known_error": "In our tests of HSE06 on 19 crystals without moments, the electronic permittivity was typically 2% from the measured one, and at worst 35% too low."}, "notes": ["Those differ slightly, which adds to the error of any difference between the runs, and can by itself fail a check.", "The indices and the reflectance, at normal incidence, hold well below the gap and above the vibrations, and the polarisability is by Clausius and Mossotti's relation. A single permittivity is a mean over directions, and the single index and the reflectance follow from the mean electronic permittivity. The principal indices are listed lowest first, and the birefringence is their spread.", "Tensors have x along a and y in the plane of a and b, and a Born tensor is that of the atom at its site's listed position, with a row for each direction of the field. An element's sites are numbered in the structure's order.", "The structure's stability wasn't tested in HSE06.", "The remaining notes are on the crystal's structure and ground state.", "A real form can lie above another if it is made at high pressure or temperature. DFT can also misrank two forms, as r²SCAN puts rutile above anatase, and hcp Co above bcc."], "caution": "Some of these results are doubtful; see the notes after them.", "structure": {"cell": {"a": 10.638, "b": 3.872, "c": 10.512}, "sites": [["Y", "4c", 0.0099, 0.25, 0.1869], ["Y", "4c", 0.1916, 0.25, 0.5046], ["S", "4c", 0.1188, 0.25, 0.9445], ["S", "4c", 0.273, 0.25, 0.1949], ["S", "4c", 0.4535, 0.25, 0.8729]], "relaxed_in": "r²SCAN", "starting_structure": "a calculated one from the Materials Project"}, "values": {"electronic_permittivity": 6.74, "refractive_index": 2.6, "principal_refractive_indices": [2.558, 2.593, 2.637], "birefringence": 0.079, "reflectance_below_the_gap": 0.197, "electronic_polarisability_Å3_per_formula_unit": 17.0, "electronic_permittivity_tensor": [[6.72, 0, 0], [0, 6.54, 0], [0, 0, 6.95]], "born_charges_e": [{"site": "Y1", "mean": 3.85, "tensor": [[4.1, 0, 0.08], [0, 3.55, 0], [-0.33, 0, 3.91]]}, {"site": "Y2", "mean": 3.8, "tensor": [[3.55, 0, 0.01], [0, 4.16, 0], [-0.19, 0, 3.7]]}, {"site": "S1", "mean": -2.48, "tensor": [[-2.44, 0, -0.4], [0, -2.76, 0], [-0.44, 0, -2.25]]}, {"site": "S2", "mean": -2.6, "tensor": [[-3.0, 0, -0.05], [0, -2.08, 0], [-0.05, 0, -2.73]]}, {"site": "S3", "mean": -2.57, "tensor": [[-2.21, 0, 0.52], [0, -2.86, 0], [0.25, 0, -2.63]]}]}, "measured": ["Measured on Y2S3 (P21/m): refractive index 2.61 (at 589 nm, only one index listed).", "Measured on Y2S3 (P21/m): refractive index 2.61 (at 589 nm)."], "ground_state": {"method": "r²SCAN", "program": "dft", "energy_above_hull_meV_per_atom": 17, "magnetic_order": "none"}, "notes_on_the_results": {"notes": ["The field's k-mesh was a little too coarse. So HSE06's response is corrected by two thirds of the change that r²SCAN shows from that mesh to a converged one, since HSE06's electronic permittivity changed by about that share in our tests. Uncorrected, the mean electronic permittivity is 6.63.", "Where the gap without exact exchange is narrow or closed, as it is here, HSE06's electronic permittivity can be far off.", "The remaining notes are on the crystal's structure and ground state.", "The crystal lies 17 meV per atom above another structure of this formula, one built by analogy with a form of Tm₂S₃, in space group Ia-3.", "Another structure of this formula, a measured one (COD 4030479) in space group P2_1/m, lies 7 meV per atom below the crystal.", "At its size, the gap in r²SCAN is typically 20 to 40% too narrow, by our tests, and can be under half the real one."]}, "run_times": {"this_property": ["HSE06 single point (20 atoms, 20 k-points): 33 s on 16 vCPUs (AMD EPYC).", "HSE06 DFPT permittivity and Born charges with their ground state (20 atoms, 20 k-points): 16 min on 32 vCPUs (AMD EPYC).", "r²SCAN DFPT permittivity and Born charges with their ground state (20 atoms, 20 k-points): 70 s on 16 vCPUs (AMD EPYC).", "r²SCAN DFPT permittivity and Born charges with their ground state (20 atoms, 72 k-points, further k-points of its own for the field's response): 79 s on 16 vCPUs (AMD EPYC).", "Together these used 9.3 vCPU-hours."]}}